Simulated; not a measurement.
{"material": "amorphous Si₈₅Sr₁₅ oxynitride with 62% N", "family": "silicate glasses and oxynitrides", "design": {"base": "Si", "second": "Sr", "second_percent": 15, "third": null, "third_percent": 0, "fourth": null, "fourth_percent": 0, "nitrogen": 62}, "nominal_atomic_percent": {"N": 36.3, "O": 22.25, "Si": 35.24, "Sr": 6.22}, "method": "The learned potential PET-MAD-S 1.6 cooled 6 melts of about 99 atoms (starting temperature 3800 to 4100 K) at 83 to 91 K/ps, with its pressure corrected to DFT's, to 45% of their starting temperature, and then to 300 K in a few ps. r²SCAN+rVV10 then relaxed each glass's atoms and volume at 0 K. Springs kept the hot anions from pairing. So fast a quench leaves more disorder than a real glass has, and the composition may really crystallise or unmix. VASP then calculated the cells in r²SCAN+rVV10 at one k-point, without spin. A cell counts as relaxed if no force is over 0.15 eV/Å. A learned potential proposes how the ions follow a strain or a field, and directions in which it slides are pinned. That can leave one cell's modulus a fifth too high. The moduli are Voigt's averages, an upper bound. Neighbours are counted within 1.32 times the cation's usual distance to its three nearest anions, and their means are over the cations. The mean bond length averages each kind of bond's median. The formation energy is from the elements' crystals and molecules, whose runs had their own cutoff and k-meshes, with no correction. The electrons' responses are plain r²SCAN's. The spectrum is of independent electrons on a finer mesh, with the empty bands raised by HSE06's shift. Tauc's line is fitted where α is 30,000 to 200,000 per cm, and no gap is given where it ends well below the cells' lowest transitions. The index is at 633 nm, from ε∞ in a finite field, with that spectrum's dispersion.", "check_against_measurements": {"summary": "Against measurements on dense films and bulk glasses of oxides and oxynitrides, this method's mean error, and its root-mean-square error in a change, were: density 1% low and 5% (45 cases); Young's modulus 18% low and 21% (29 cases); index 1% high and 3% (34 cases); dielectric constant κ 3% low and 37% (76 cases); Tauc gap 13% low and 23% (31 cases, and 1 with no value). Over amorphous materials of all sorts, they were 1% high and 2% for 50 bond lengths, and 1% high and 13% for 53 coordination numbers. No formation energy or thermal conductivity was compared.", "properties": {"density": {"bar": "met", "least_change_taken_as_resolved": "12%"}, "Young's modulus": {"bar": "missed, with an error in a change of 21% (23% among films), against a bar of 11% and 64% for predicting no change", "least_change_taken_as_resolved": "26%"}, "refractive index": {"bar": "missed, with an error in a change of 4.1% among films, against a bar of 3.5% and 19% for predicting no change", "least_change_taken_as_resolved": "7%"}, "dielectric constant κ": {"bar": "missed, with an error in a change of 37% (45% among films), against a bar of 15% and 90% for predicting no change", "least_change_taken_as_resolved": "45%"}, "Tauc gap": {"bar": "missed, with an error in a change of 23%, against a bar of 9% and 39% for predicting no change", "least_change_taken_as_resolved": "26%"}, "mean bond length": {"bar": "missed, with an error in a change of 2.7% among films, against a bar of 2% and 22% for predicting no change", "least_change_taken_as_resolved": "4%"}, "mean coordination number": {"bar": "missed, with an error in a change of 13% (15% among films), against a bar of 10% and 69% for predicting no change", "least_change_taken_as_resolved": "17%"}}}, "density_g_per_cm3": {"mean": 3.181, "standard_error": 0.034, "cells": 6}, "youngs_modulus_gpa": {"mean": 148.936, "standard_error": 7.391, "cells": 6}, "refractive_index": {"mean": 1.862, "standard_error": 0.008, "cells": 4}, "static_dielectric_constant": {"mean": 8.659, "standard_error": 0.182, "cells": 4}, "tauc_gap_ev": {"mean": 4.855, "standard_error": 0.073, "cells": 4}, "mean_coordination": {"mean": 4.502, "standard_error": 0.034, "cells": 6}, "mean_bond_length_angstrom": {"mean": 1.958, "standard_error": 0.012, "cells": 6}, "formation_energy_ev_per_atom": {"mean": -1.805, "standard_error": 0.011, "cells": 6}, "reuss_lower_bound_on_youngs_modulus_gpa": 140.997, "neighbours": {"N": {"Si": {"number": 2.722, "median_distance_angstrom": 1.736}, "Sr": {"number": 0.662, "median_distance_angstrom": 2.799}}, "O": {"Si": {"number": 1.895, "median_distance_angstrom": 1.654}, "Sr": {"number": 0.97, "median_distance_angstrom": 2.637}}, "Si": {"N": {"number": 2.8, "median_distance_angstrom": 1.736}, "O": {"number": 1.2, "median_distance_angstrom": 1.654}}, "Sr": {"N": {"number": 3.865, "median_distance_angstrom": 2.799}, "O": {"number": 3.486, "median_distance_angstrom": 2.637}}}, "spectrum": {"note": "Near and below the gap it includes the defect states that so fast a quench leaves.", "photon_energy_ev": [3.9, 4.4, 4.9, 5.4, 5.9, 6.4, 6.9, 7.4, 7.9], "epsilon_2": [0.002, 0.014, 0.046, 0.156, 0.423, 0.752, 1.294, 1.883, 2.392]}, "notes_on_the_results": {"remarks": ["HSE06's highest filled and lowest empty levels at Γ, which may be a defect's, lie 3.56, 4.11, 4.33, 4.55 eV apart in the cells. It puts the six levels on each side of the gap 0.93 eV further apart, on average, than r²SCAN does.", "Tauc's line is fitted to the cells' mean r²SCAN spectrum of independent electrons, raised by that much, where α is 30,000 to 200,000 cm⁻¹. α first reaches 10,000 cm⁻¹ at 5.10 eV and 100,000 cm⁻¹ at 6.30 eV.", "The cells' own indices are 1.838, 1.866, 1.876, 1.867, and those cells' mean density is 3.213 g/cm³."]}, "run_times": ["melt and quench on the learned potential PET-MAD-S 1.6 (with VASP's single points, to correct its pressure), 6 runs (99 to 101 atoms): 4,433 to 7,706 s each on 4 vCPUs (AMD EPYC, Intel Xeon).", "r²SCAN+rVV10 relaxation in VASP, 6 runs (99 to 101 atoms): 274 to 1,315 s each on 16 vCPUs (AMD EPYC, Intel Xeon).", "r²SCAN response to a field in VASP, 4 runs (99 atoms): 611 to 1,032 s each on 16 vCPUs (AMD EPYC, Intel Xeon).", "r²SCAN+rVV10 force constants in VASP, 4 runs (99 atoms): 481 to 668 s each on 16 vCPUs (AMD EPYC, Intel Xeon).", "r²SCAN+rVV10 elastic constants in VASP, 6 runs (99 to 101 atoms): 609 to 960 s each on 16 vCPUs (AMD EPYC, Intel Xeon).", "HSE06 levels in VASP, 4 runs (99 atoms): 109 to 138 s each on 16 vCPUs (AMD EPYC, Intel Xeon).", "r²SCAN optical spectrum in VASP, 4 runs (99 atoms): 340 to 716 s each on 16 vCPUs (AMD EPYC, Intel Xeon)."]}